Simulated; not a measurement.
{"formula": "YCr2C2", "space_group": "Fddd", "property": "optical response and colour of a metal", "method": {"name": "r²SCAN", "program": "dft", "known_error": "In our tests on 21 metals, its reflectance near 633 nm missed the measured one by 4 percentage points in the median, but by 19 to 28 in copper, TiN and AuAl₂, and in an earlier test by 38 in VN."}, "notes": ["The spectrum is that of independent particles, without local fields or spin–orbit coupling. The free electrons' damping isn't calculated, but taken as 0.1 eV. The transitions between bands are smeared by 0.1 eV, and their lifetimes, which would smooth peaks and dips, are left out.", "A reflectance is a flat surface's at normal incidence, and the colour is that of its mirror reflection in daylight. They and ε are means over polarisations. The film is free-standing and has that mean ε, and the sunlight is AM1.5G. The sphere is far smaller than the wavelength, and a value for a range is a mean over photon energy. The dip is the lowest clear local minimum from 390 to 750 nm, and its place is only rough.", "These are the figures of the magnetic order that is given, and can change much with that order. The plasma energy and colour can be far off if the moments are false.", "The lowest plasmon is taken as the first energy at which ε₁ rises through zero with an ε₂ under 2, or under 5 if that zero is sharp. The strongest peak of energy loss can lie far higher. Over 8 eV ε₁ often grazes zero, so the plasmon can be many eV wide, and another zero could have counted. Its energy hasn't been tested against measurement.", "The remaining notes are on the crystal's structure and ground state.", "r²SCAN puts the magnetic metals Cr, Fe and Co too low in energy beside many of their compounds, so one that has been made can seem unstable, most of all where that element is among its competing phases.", "r²SCAN can give a metal moments that are too large, or that the real one lacks, and can choose the wrong order."], "values": {"unscreened_plasma_energy_of_free_electrons_eV": 2.09, "least_unscreened_plasma_energy_over_polarisations_eV": 1.77, "polarisation_of_plasmon_and_onset": "along b", "lowest_plasmon_eV": 9.92, "interband_onset_eV": null, "reflectance_percent": {"450 nm": 37, "550 nm": 48, "633 nm": 47, "650 nm": 48}, "permittivity_at_633_nm": {"ε1": 3.0, "ε2": 16}, "dip_in_reflectance": {"wavelength_nm": 440, "reflectance_percent": 36}, "interband_ε2": {"0.5 eV": 48, "0.75 eV": 44, "1 eV": 31, "1.25 eV": 24, "1.5 eV": 21, "2 eV": 16, "3 eV": 11, "5 eV": 11}, "colour_CIELAB": {"L*": 74, "a*": -2, "b*": 10, "C*": 10}, "sunlight_absorbed_by_an_opaque_piece_percent": 49, "daylight_through_a_10_nm_film_percent": 31, "width_of_hyperbolic_range_eV": 0.0, "absorption_of_a_small_sphere_in_water_um2_per_um3": {"400 to 700 nm": 16, "700 to 1350 nm": 5.9}, "mean_interband_ε2_from_800_to_2500_nm": 33}, "structure": {"origin_choice": 2, "cell": {"a": 6.462, "b": 8.605, "c": 8.746}, "sites": [["Y", "8a", 0.125, 0.125, 0.125], ["Cr", "16g", 0.125, 0.125, 0.4919], ["C", "16f", 0.125, 0.4194, 0.125]], "relaxed_in": "r²SCAN", "starting_structure": "a guess, made by putting other elements into a structure that a learned potential had relaxed, and scaling its cell"}, "ground_state": {"method": "r²SCAN", "program": "dft", "energy_above_hull_meV_per_atom": 48, "magnetic_order": "antiferromagnetic"}, "notes_on_the_results": {"notes": ["The free electrons' plasma energy is 2.09 eV (1.9 along a, 2.5 along b and 1.8 along c). The plasmon is given for light polarised along b, where the crystal conducts best. That polarisation's ε₁ first rises through zero at 1.10 eV, but with an ε₂ of 22 that is too damped to count as a plasmon. The lowest zero that is sharp, or has little loss, is the plasmon at 9.92 eV.", "For light polarised along b, the ε₂ of the transitions between bands is already over 1 at 0.3 eV, the lowest energy that is looked at, so no onset is given. A clear window, in which it stays under 1 just above the plasmon, is looked for only where the plasmon lies under 5 eV.", "At 633 nm, depending on the polarisation, it reflects 45% along a, 48% along b and 49% along c, a contrast of 4 points.", "The absorption of a small sphere of it in water has no strong, clear peak between 0.5 and 5 eV, but rises to 42 μm² per μm³ by 5 eV. The sphere's plasmon needs ε₁ near −3.5 and a small ε₂.", "From 4.94 eV to 5.82 eV, ε₁ is negative for one polarisation and positive for another, and that is the widest of several such stretches. But to count as hyperbolic it has to be larger in size than ε₂ in both, and no such range is 0.05 eV wide. Within that stretch it comes nearest at 5.36 eV, where ε is −2.1 + 10i along a, 2.2 + 8.5i along b and 0.73 + 9.0i along c."]}, "run_times": {"this_property": ["r²SCAN single point with independent-particle optics (10 atoms, 9×9×9 k-mesh, 118 bands, k·p interpolation between the k-points, spin-polarised): 1.7 min on 16 vCPUs (AMD EPYC)."]}}